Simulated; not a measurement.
{"formula": "V3Ru4Ge", "space_group": "Pmmm", "property": "relaxed structure and formation energy", "method": {"name": "r²SCAN", "program": "dft", "known_error": "On magnetic metals in our tests, it missed measured formation enthalpies by 0.08 eV per atom and volumes by 2% on average. Its competing phases and elements may have used any of our builds. Put on one zero, their energies agreed within 0.13 meV per atom in nine of ten, but about one magnetic run in fifty ended in another state."}, "notes": ["A learned potential took the relaxation's first steps, and DFT finished it. No distortion of lower symmetry was looked for, except any that an order of spins or orbitals brings, so the crystal may be unstable against one.", "The hull is built from a list of measured and predicted phases of these elements, in the same method. Most of those were relaxed by a learned potential and then loosely by DFT, which in a few left the potential's cell as it was.", "In our tests the cohesive energies of 22 transition metals missed by 0.4 eV per atom on average, and a compound carries its elements' errors in proportion.", "The states at the Fermi level are averaged over about 0.1 eV.", "A label such as V1 counts that element's sites, in the structure's order.", "The formation energy is relative to bcc V, hcp Ru and diamond Ge.", "r²SCAN can give a metal moments that are too large, or that the real one lacks, and can choose the wrong order."], "structure": {"cell": {"a": 3.004, "b": 4.213, "c": 8.475}, "sites": [["V", "1a", 0, 0, 0], ["V", "2r", 0, 0.5, 0.2454], ["Ru", "1f", 0.5, 0.5, 0], ["Ru", "1h", 0.5, 0.5, 0.5], ["Ru", "2s", 0.5, 0, 0.2534], ["Ge", "1c", 0, 0, 0.5]], "relaxed_in": "r²SCAN", "before_relaxation": {"source": "a calculated one from the Alexandria database", "space_group": "Pmmm", "cell": {"a": 3.017, "b": 4.252, "c": 8.528}, "sites": [["V", "1a", 0, 0, 0], ["V", "2r", 0, 0.5, 0.2428], ["Ru", "1f", 0.5, 0.5, 0], ["Ru", "1h", 0.5, 0.5, 0.5], ["Ru", "2s", 0.5, 0, 0.2542], ["Ge", "1c", 0, 0, 0.5]]}}, "values": {"formation_energy_eV_per_atom": -0.335, "energy_above_hull_meV_per_atom": 39, "cohesive_energy_eV_per_atom": 5.72, "band_gap_eV": 0.0, "states_at_fermi_level_per_eV_per_atom": 0.86, "unenhanced_sommerfeld_coefficient_mJ_per_K2_per_mol_of_atoms": 2.02, "density_g_per_cm3": 9.75, "volume_Å3_per_atom": 13.41, "magnetic_order": "ferromagnetic", "kind_of_order_is_decided_in_this_method": true, "net_moment_μB_per_formula_unit": 2.23, "dimensions_of_bonding": 3, "is_polar": false, "nearest_neighbours_Å": {"Ru–Ge": 2.57, "V–Ru": 2.57}, "neighbours": {"V1": "8 Ru (4 at 2.59 and 4 at 2.62 Å) and 6 V (4 at 2.96 and 2 at 3.00 Å)", "V2": "8 Ru (2 at 2.57, 4 at 2.59 and 2 at 2.63 Å), 4 V (2 at 2.96 and 2 at 3.00 Å) and 2 Ge at 3.02 Å", "Ru1": "8 V (4 at 2.57 and 4 at 2.59 Å) and 6 Ru (2 at 3.00 and 4 at 3.01 Å)", "Ru2": "4 Ge at 2.59 Å, 4 V at 2.63 Å and 6 Ru (4 at 2.97 and 2 at 3.00 Å)", "Ru3": "2 Ge at 2.57 Å, 6 V (4 at 2.59 and 2 at 2.62 Å) and 6 Ru (2 at 2.97, 2 at 3.00 and 2 at 3.01 Å)", "Ge": "8 Ru (4 at 2.57 and 4 at 2.59 Å), 2 Ge at 3.00 Å and 4 V at 3.02 Å"}, "lowest_mixture_of_other_formulas": [{"formula": "Ru2VGe", "space_group": "Fm-3m", "share_of_atoms": 0.5, "formation_energy_eV_per_atom": -0.42, "structure_is_from": "the Materials Project"}, {"formula": "V5Ru3", "space_group": "Cmmm", "share_of_atoms": 0.25, "formation_energy_eV_per_atom": -0.367, "structure_is_from": "Alexandria"}, {"formula": "V3Ru5", "space_group": "Pbam", "share_of_atoms": 0.25, "formation_energy_eV_per_atom": -0.29, "structure_is_by_analogy": true}], "energy_above_that_mixture_meV_per_atom": 39}, "notes_on_the_results": {"notes": ["Another structure of this formula, one built by analogy with a form of V₃Ru₄Si, in space group R-3m, lies 37 meV per atom below the crystal. That structure has a formation energy of −0.373 eV per atom and 13.4 Å³ per atom, and is listed with 8 atoms in its primitive cell. On its own mesh of k-points, that structure's gap is zero in r²SCAN."]}, "run_times": {"relaxation_and_ground_state": ["The learned potential PET-OMat, first guess at the structure, which DFT may not use (8 atoms): 8 s on 4 vCPUs (AMD EPYC).", "r²SCAN single point, 7 runs (8 atoms): from 7 s (288 k-points, light settings) to 13 s (384 k-points, spin-polarised, light settings) on 4 vCPUs (AMD EPYC), summing to 73 s.", "r²SCAN single point, 10 runs (spin-polarised): from 9 s (16 atoms, 168 k-points, light settings) to 46 s (16 atoms, 384 k-points) on 16 vCPUs, summing to 4.0 min.", "r²SCAN relaxation, 5 runs (spin-polarised): from 13 s (8 atoms, 378 k-points, 5 steps) to 49 s (16 atoms, 192 k-points, 8 steps) on 16 vCPUs, summing to 1.9 min.", "r²SCAN single point, 7 runs (16 atoms, spin-polarised, light settings): from 24 s (144 k-points) to 2.6 min (168 k-points) on 16 vCPUs (AMD EPYC), summing to 7.3 min.", "r²SCAN single point with band energies (8 atoms, 768 k-points, bands at 353 k-points, spin-polarised): 21 s on 16 vCPUs (AMD EPYC).", "Together these used 3.7 vCPU-hours."]}}